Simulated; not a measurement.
{"formula": "CaMg2ZnF8", "space_group": "Cmmm", "property": "lattice thermal conductivity", "of": {"temperature_K": 600}, "method": {"name": "the phonons' Boltzmann equation with three-phonon, four-phonon and isotope scattering, and wave-like tunnelling between branches, on forces from r²SCAN", "program": "The DFT code, phono3py 4.13 and FourPhonon 1.3, with our own scripts for the force constants", "known_error": "In our test of r²SCAN near 300 K on 7 crystals with such strongly damped phonons, it was typically a factor of 1.4 from the measured value, and mostly too low."}, "notes": ["Ca and Mg are ordered here on sites with like surroundings, over which a real sample may mix them at random. The conductivity is the ordered model's. Scattering by disorder is left out, so the disordered alloy's may be several times lower, above all where it mixes unlike masses.", "The conductivity is a mean over directions, for the perfect lattice as it is at 0 K, whether or not that survives to this temperature.", "The force constants were fitted to the forces in 118 randomly displaced supercells, with Born charges found by perturbation theory with r²SCAN.", "The strongest bonds set the cubic forces' share, which says little of a loosely held atom.", "The carriers' medians are weighted by the heat that each mode carries, and that of the free path needn't be the product of the other two. These medians follow whichever modes still carry the heat, so more scattering can raise them.", "Branches are counted from the lowest at each wavevector.", "The phonons' mesh has 686 wavevectors, and a listed mode's share of the heat is that of all its equivalent wavevectors together. The modes nearest Γ also stand for the longer waves that the mesh misses, so their shares, and those of the lowest frequencies, depend on the mesh. The four-phonon rates are sampled at random, so the lifetime and share of a mode that is scattered mostly that way can be far off.", "Tunnelling between branches is in the conductivity, and is left out of the shares of the heat and of the medians.", "An element's sites are numbered in the order in which the structure lists them.", "Wavevectors q are in the reciprocal axes of the conventional cell.", "The remaining notes are on the crystal's structure and ground state.", "The gap of a halide in r²SCAN is typically 25 to 35% too narrow, by our tests."], "caution": "Some of these results are doubtful; see the notes after them.", "structure": {"cell": {"a": 6.734, "b": 6.839, "c": 6.356}, "sites": [["Ca", "2a", 0, 0, 0], ["Mg", "4l", 0, 0.5, 0.2587], ["Zn", "2d", 0, 0, 0.5], ["F", "4i", 0, 0.3228, 0], ["F", "4j", 0, 0.3052, 0.5], ["F", "8o", 0.2081, 0, 0.2709]], "relaxed_in": "r²SCAN", "starting_structure": "a calculated one from the Alexandria database"}, "values": {"conductivity_W_per_m_K": 3.3, "conductivity_by_axis_W_per_m_K": {"a": 3.4, "b": 2.5, "c": 4.0}, "isotopically_pure_conductivity_W_per_m_K": 3.3, "conductivity_in_100_nm_grains_W_per_m_K": 3.0, "conductivity_by_axis_within_one_100_nm_grain_W_per_m_K": {"a": 3.1, "b": 2.3, "c": 3.6}, "frequency_below_which_heat_is_carried_in_100_nm_grains_cm-1": {"50%": 99, "90%": 285}, "percent_of_heat_by_the_lowest_three_branches_in_100_nm_grains": 49, "lattice_thermal_diffusivity_mm2_per_s": 1.0, "isochoric_heat_capacity_MJ_per_m3_K": 3.24, "heat_carriers": {"median_free_path_nm": 4.4, "median_speed_km_per_s": 3.0, "median_lifetime_ps": 1.3, "percent_of_heat_capacity_that_carries_half_the_heat": 2.2}, "frequency_below_which_heat_is_carried_cm-1": {"50%": 90, "90%": 267}, "percent_of_heat_by_frequency_cm-1": {"0 to 50": 20, "50 to 100": 36, "100 to 150": 17, "150 to 200": 10, "200 to 250": 7, "250 to 300": 3, "300 to 350": 3, "350 to 400": 2, "over 400": 4}, "percent_of_heat_by_branch": {"1": 25, "2": 19, "3": 9, "4": 7, "5": 4, "6": 3, "7 to 36": 32}, "modes_that_carry_the_most_heat": [{"branch": 3, "at": "q = (0, 0, 1/7)", "equivalent_wavevectors": 2, "frequency_cm-1": 53, "speed_km_per_s": 7.0, "lifetime_ps": 6.6, "percent_of_heat": 2.2}, {"branch": 4, "at": "q = (1/7, 1/7, 1/7)", "equivalent_wavevectors": 8, "frequency_cm-1": 79, "speed_km_per_s": 6.4, "lifetime_ps": 2.4, "percent_of_heat": 1.9}, {"branch": 1, "at": "q = (0, 1/7, 1/7)", "equivalent_wavevectors": 4, "frequency_cm-1": 33, "speed_km_per_s": 3.6, "lifetime_ps": 12, "percent_of_heat": 1.7}, {"branch": 1, "at": "q = (1/7, 1/7, 1/7)", "equivalent_wavevectors": 8, "frequency_cm-1": 41, "speed_km_per_s": 3.3, "lifetime_ps": 7.8, "percent_of_heat": 1.6}, {"branch": 2, "at": "q = (0, 0, 1/7)", "equivalent_wavevectors": 2, "frequency_cm-1": 29, "speed_km_per_s": 3.9, "lifetime_ps": 16, "percent_of_heat": 1.6}, {"branch": 1, "at": "q = (1/7, 1/7, 0)", "equivalent_wavevectors": 4, "frequency_cm-1": 33, "speed_km_per_s": 3.5, "lifetime_ps": 12, "percent_of_heat": 1.5}, {"branch": 2, "at": "q = (1/7, 0, 0)", "equivalent_wavevectors": 2, "frequency_cm-1": 28, "speed_km_per_s": 3.9, "lifetime_ps": 16, "percent_of_heat": 1.5}, {"branch": 1, "at": "q = (0, 1/7, 0)", "equivalent_wavevectors": 2, "frequency_cm-1": 15, "speed_km_per_s": 2.1, "lifetime_ps": 52, "percent_of_heat": 1.4}], "heat_capacity_weighted_anharmonic_linewidth_percent_of_frequency": 7.1, "cubic_forces_at_classical_thermal_displacements_percent_of_harmonic": 29, "four_phonon_percent_of_heat_carrying_phonons_scattering": 23, "tunnelling_percent_of_conductivity": 27}, "ground_state": {"method": "r²SCAN", "program": "dft", "energy_above_hull_meV_per_atom": 46, "magnetic_order": "none"}, "notes_on_the_results": {"notes": ["The conductivity would be 25% higher without four-phonon scattering, and unchanged in the relaxation-time approximation.", "Our own correction for the longest sound waves, which phono3py's mesh samples poorly, gives 7% of the conductivity.", "The grains' walls are taken to scatter every phonon. The conductivity in grains includes 0.88 W/(m K) of tunnelling, which was calculated again with the walls' scattering added to the modes' widths. The values by axis within one grain include tunnelling.", "Tunnelling isn't calculated again for the mean values without four-phonon scattering and with one isotope of each element, but is held at 0.88 W/(m K).", "By the fitted force constants, the lowest optical mode at Γ is 56 cm⁻¹, with 100% of its kinetic energy on F (53% on F3 and 29% on F1); and the lowest mode of the waves that double the cell, at the zone-boundary point q = (1, 0, 0), is 66 cm⁻¹, moving the atoms mostly along a, with 46% of its kinetic energy on Ca and 46% on F (24% on F3 and 14% on F2). A mode can be low because its atoms are heavy, so these shares needn't show which atom is held most loosely.", "At 600 K its phonons are strongly damped. Heat then also shifts their frequencies, which is left out, and can change the value by a third or more.", "A separate calculation of its harmonic spectrum, by frozen waves, found no imaginary mode at its own wavevectors."]}, "run_times": {"this_property": ["Drawing of randomly displaced supercells: 2 s on 4 vCPUs (AMD EPYC).", "r²SCAN single point, 26 runs: from 6 s (48 atoms, 12 k-points) to 12 s (60 atoms, 2×2×2 k-mesh) on 16 vCPUs (AMD EPYC), summing to 4.0 min.", "r²SCAN single point, 96 runs: from 8 s (36 atoms, 6 k-points) to 22 s (48 atoms, 2×2×2 k-mesh) on 4 vCPUs (AMD EPYC), summing to 24 min.", "r²SCAN DFPT permittivity and Born charges with their ground state (12 atoms, 72 k-points, further k-points of its own for the field's response): 10 s on 16 vCPUs (AMD EPYC).", "phono3py and FourPhonon, phonon Boltzmann transport with three-phonon scattering and randomly sampled four-phonon processes, after a fit of force constants to given forces (12 atoms, 686 three-phonon q-points): 3.9 min on 16 vCPUs (AMD EPYC).", "Together these used 3.8 vCPU-hours."]}}